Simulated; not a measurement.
{"formula": "CoNiPt2", "space_group": "Pmmm", "property": "relaxed structure and formation energy", "method": {"name": "r²SCAN", "program": "our DFT code", "known_error": "On magnetic metals in our tests, it missed measured formation enthalpies by 0.08 eV per atom and volumes by 2% on average. Its competing phases and elements may have used any of our builds. Put on one zero, their energies agreed within 0.13 meV per atom in nine of ten, but about one magnetic run in fifty ended in another state."}, "notes": ["A learned potential took the relaxation's first steps, and DFT finished it. No distortion of lower symmetry was looked for, except any that an order of spins or orbitals brings, so the crystal may be unstable against one.", "The values with spin–orbit coupling rest on a further run, with no atom moved and the spins started along c. All the others leave it out. In our tests on six compounds, our DFT code and VASP differed by 0.01 eV per atom on average in the coupling's effect on the formation energy.", "The hull is built from a list of measured and predicted phases of these elements, in the same method. Most of those were relaxed by a learned potential and then loosely by DFT, which in a few left the potential's cell as it was.", "In our tests the cohesive energies of 22 transition metals missed by 0.4 eV per atom on average, and a compound carries its elements' errors in proportion.", "The states at the Fermi level are averaged over about 0.1 eV.", "The formation energy is relative to ferromagnetic fcc Co (lower in r²SCAN than its usual form), ferromagnetic fcc Ni and fcc Pt.", "r²SCAN puts the magnetic metals Cr, Fe and Co too low in energy beside many of their compounds, so one that has been made can seem unstable, most of all where that element is among its competing phases. In our tests, the formation energies of CoSb, Co₂P, Zr₂Co, HfCo₂, FeGe, FeSi and Cr₃Si lay about 0.1 to 0.2 eV per atom above measured ones, but those of Pt's alloys with Cr or Fe (CrPt₃, FePt, FePt₃ and Fe₃Pt) lay about as far below.", "r²SCAN can give a metal moments that are too large, or that the real one lacks, and can choose the wrong order."], "values": {"formation_energy_eV_per_atom": -0.137, "energy_above_hull_meV_per_atom": 4, "cohesive_energy_eV_per_atom": 5.32, "band_gap_eV": 0.0, "states_at_fermi_level_per_eV_per_atom": 0.89, "unenhanced_sommerfeld_coefficient_mJ_per_K2_per_mol_of_atoms": 2.09, "density_g_per_cm3": 15.91, "volume_Å3_per_atom": 13.25, "magnetic_order": "ferromagnetic", "kind_of_order_is_decided_in_this_method": true, "net_moment_μB_per_formula_unit": 3.75, "formation_energy_with_spin_orbit_eV_per_atom": -0.126, "band_gap_with_spin_orbit_eV": 0.0, "states_at_fermi_level_with_spin_orbit_per_eV_per_atom": 0.96, "dimensions_of_bonding": 3, "is_polar": false, "nearest_neighbours_Å": {"Co–Pt": 2.64, "Ni–Pt": 2.64}, "neighbours": {"Co": "8 Pt at 2.64 Å, 2 Co at 2.69 Å and 2 Ni at 2.69 Å [cuboctahedron]", "Ni": "8 Pt at 2.64 Å, 2 Ni at 2.69 Å and 2 Co at 2.69 Å [cuboctahedron]", "Pt": "4 Ni at 2.64 Å, 4 Co at 2.64 Å and 4 Pt (3 at 2.69 and 1 at 2.70 Å) [cuboctahedron]"}, "lowest_mixture_of_other_formulas": [{"formula": "Co2Ni3Pt5", "space_group": "C2/m", "share_of_atoms": 0.714, "formation_energy_eV_per_atom": -0.14, "structure_is_from": "Alexandria"}, {"formula": "Co3NiPt4", "space_group": "I4/mmm", "share_of_atoms": 0.286, "formation_energy_eV_per_atom": -0.14, "structure_is_from": "Alexandria"}], "energy_above_that_mixture_meV_per_atom": 4}, "structure": {"cell": {"a": 2.686, "b": 3.662, "c": 5.389}, "sites": [["Co", "1a", 0, 0, 0], ["Ni", "1c", 0, 0, 0.5], ["Pt", "2t", 0.5, 0.5, 0.2505]], "relaxed_in": "r²SCAN", "before_relaxation": {"source": "a calculated one from the Alexandria database", "space_group": "Pmmm", "cell": {"a": 2.701, "b": 3.689, "c": 5.422}, "sites": [["Co", "1a", 0, 0, 0], ["Ni", "1c", 0, 0, 0.5], ["Pt", "2t", 0.5, 0.5, 0.2493]]}}, "notes_on_the_results": {"notes": ["Another structure of this formula, one from the Materials Project in space group P4/mmm, lies 3 meV per atom above the crystal, which counts as a tie, and has nearly the same volume."]}, "run_times": {"relaxation_and_ground_state": ["The learned potential PET-OMat, first guess at the structure, which DFT may not use (4 atoms): 17 s on 4 vCPUs (AMD EPYC).", "Our DFT code, r²SCAN single point, 18 runs: from 7 s (4 atoms, 180 k-points, spin-polarised) to 93 s (8 atoms, 432 k-points, spin-polarised, light settings) on 4 vCPUs (Intel Xeon), summing to 11 min.", "Our DFT code, r²SCAN single point (8 atoms, 840 k-points, spin-polarised): 11 s on 16 vCPUs (AMD EPYC).", "Our DFT code, r²SCAN relaxation, 5 runs (spin-polarised): from 10 s (4 atoms, 700 k-points, 7 steps) to 67 s (4 atoms, 3,888 k-points, 8 steps) on 16 vCPUs, summing to 2.2 min.", "Our DFT code, r²SCAN single point with band energies (4 atoms, 3,888 k-points, bands at 625 k-points, spin-polarised): 32 s on 16 vCPUs (Intel Xeon).", "Our DFT code, r²SCAN single point with density of states (4 atoms, 2,592 k-points, spin-polarised): 43 s on 16 vCPUs (Intel Xeon).", "Our DFT code, r²SCAN+SOC single point with density of states (4 atoms, 2,592 k-points): 95 s on 16 vCPUs (Intel Xeon).", "Together these used 2.2 vCPU-hours."]}}